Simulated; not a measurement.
{"formula": "AgMo6Te6", "space_group": "C2/m", "property": "one free layer's structure and bands, and the energy to peel it off the crystal", "method": {"name": "r²SCAN+rVV10", "program": "dft", "known_error": "In our tests its exfoliation energies lay within the wide scatter of measurements for three crystals and 35% under the one measurement for a fourth, and of gapless layers only graphene has been compared, whose work function it put 0.3 eV too low."}, "notes": ["The layer's values leave out spin–orbit coupling.", "The shortest contact between the crystal's layers is Te–Te.", "The layer was relaxed with about 14 Å of vacuum between its images, keeping its symmetry, and wasn't tested for distortions or unstable vibrations. Its cell is converged to about 0.3% by its stress, with any steps made between relaxations in fixed cells.", "The space group and the ground state are the bulk crystal's, as are the sizes of the errors in the later notes, though their warnings about the method hold for the layer too."], "structure": {"free_layer": {"layer_group_in_its_standard_setting": "c2/m11", "cell": {"a": 4.572, "b": 9.372, "gamma": 104.12}, "columns": ["element", "x", "y", "height_Å"], "atoms": [["Ag", 0.0, 0.0, 0.0], ["Mo", 0.2601, 0.5203, -1.512], ["Mo", 0.6829, 0.3658, -0.911], ["Mo", 0.8273, 0.6547, -0.581], ["Mo", 0.1727, 0.3453, 0.581], ["Mo", 0.3171, 0.6342, 0.911], ["Mo", 0.7399, 0.4797, 1.512], ["Te", 0.7715, 0.543, -3.199], ["Te", 0.1081, 0.2162, -2.036], ["Te", 0.4133, 0.8266, -1.368], ["Te", 0.5867, 0.1734, 1.368], ["Te", 0.8919, 0.7838, 2.036], ["Te", 0.2285, 0.457, 3.199]], "relaxed_in": "r²SCAN+rVV10"}, "bulk_crystal": {"cell": {"a": 17.676, "b": 4.57, "c": 9.269, "beta": 119.44}, "sites": [["Ag", "2a", 0, 0, 0], ["Mo", "4i", 0.1532, 0, 0.3784], ["Mo", "4i", 0.2841, 0, 0.6861], ["Mo", "4i", 0.3143, 0, 0.4341], ["Te", "4i", 0.1148, 0, 0.6389], ["Te", "4i", 0.1822, 0, 0.1006], ["Te", "4i", 0.46, 0, 0.7498]], "relaxed_in": "r²SCAN+rVV10", "starting_structure": "a measured one from the Crystallography Open Database"}}, "values": {"exfoliation_energy_meV_per_Å2": 22.3, "exfoliation_energy_meV_per_atom": 72, "layer_band_gap_eV": 0.0, "layer_states_at_fermi_level_per_eV_per_atom": 0.32, "layer_work_function_eV": 4.97, "layer_magnetic_order": "none", "layer_thickness_between_outermost_nuclei_Å": 6.4, "layer_strain_when_freed_percent": {"least": -0.5, "greatest": 0.0}, "layer_spacing_in_the_crystal_Å": 7.81, "shortest_contact_between_layers_Å": 3.58}, "ground_state": {"method": "r²SCAN+rVV10", "program": "dft", "energy_above_hull_meV_per_atom": 0, "magnetic_order": "none"}, "run_times": {"this_property": ["r²SCAN+rVV10 single point, 16 runs (13 atoms): from 19 s (72 k-points, cell with vacuum) to 74 s (648 k-points) on 16 vCPUs, summing to 12 min.", "r²SCAN+rVV10 relaxation in a fixed cell, 4 runs (13 atoms, 72 k-points, cell with vacuum): from 26 s (5 steps) to 41 s (7 steps) on 16 vCPUs (AMD EPYC), summing to 2.1 min.", "r²SCAN+rVV10 single point with band energies (13 atoms, 72 k-points, bands at 109 k-points, cell with vacuum): 55 s on 16 vCPUs (Intel Xeon).", "Together these used 3.9 vCPU-hours."]}}